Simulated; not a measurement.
{"formula": "Ba2CuTeO6", "space_group": "I4/mmm", "property": "lattice thermal conductivity", "of": {"temperature_K": 300}, "method": {"name": "the phonons' Boltzmann equation with three-phonon, four-phonon and isotope scattering but none by spins, and wave-like tunnelling between branches, on forces from r²SCAN", "program": "The DFT code, phono3py 4.13 and FourPhonon 1.3, with our own scripts for the force constants", "known_error": "In our test of r²SCAN near 300 K on 44 crystals that are bonded in three dimensions, it lay typically 13% above single crystals' measured values and 50% above polycrystals', and one in ten was off by a factor of 2. None of those was a metal or a magnet, or held hydrogen."}, "notes": ["The conductivity is a mean over directions, for the perfect lattice as it is at 0 K, whether or not that survives to this temperature.", "The force constants were fitted to the forces in 44 randomly displaced supercells, with Born charges found by perturbation theory with PBEsol+U, on the crystal as relaxed in that, with a U of 7 eV on Cu.", "The strongest bonds set the cubic forces' share, which says little of a loosely held atom.", "The carriers' medians are weighted by the heat that each mode carries, and that of the free path needn't be the product of the other two. These medians follow whichever modes still carry the heat, so more scattering can raise them.", "Branches are counted from the lowest at each wavevector.", "The phonons' mesh has 810 wavevectors, and a listed mode's share of the heat is that of all its equivalent wavevectors together. The modes nearest Γ also stand for the longer waves that the mesh misses, so their shares, and those of the lowest frequencies, depend on the mesh. The four-phonon rates are sampled at random, so the lifetime and share of a mode that is scattered mostly that way can be far off.", "Tunnelling between branches is in the conductivity, and is left out of the shares of the heat and of the medians.", "The grains' walls are taken to scatter every phonon. The values by axis within one grain have the bulk crystal's tunnelling.", "An element's sites are numbered in the order in which the structure lists them.", "The heat capacity and the diffusivity too are the vibrations' alone.", "Wavevectors q are in the reciprocal axes of the conventional cell.", "The values leave out spin–orbit coupling.", "The remaining notes are on the crystal's structure and ground state.", "A real form can lie above another if it is made at high pressure or temperature. DFT can also misrank two forms, as r²SCAN puts rutile above anatase, and hcp Co above bcc.", "r²SCAN can choose the wrong magnetic order, or give one to a crystal that really has none."], "caution": "The crystal's structure or ground state is in some doubt; see the notes after the results.", "structure": {"cell": {"a": 5.588, "c": 8.729}, "sites": [["Ba", "4d", 0, 0.5, 0.25], ["Cu", "2a", 0, 0, 0], ["Te", "2b", 0, 0, 0.5], ["O", "4e", 0, 0, 0.2813], ["O", "8h", 0.2524, 0.2524, 0]], "relaxed_in": "r²SCAN", "starting_structure": "a measured one from the Crystallography Open Database"}, "values": {"conductivity_W_per_m_K": 3.8, "conductivity_by_axis_W_per_m_K": {"a": 4.5, "b": 4.5, "c": 2.3}, "isotopically_pure_conductivity_W_per_m_K": 3.8, "conductivity_in_100_nm_grains_W_per_m_K": 3.1, "conductivity_by_axis_within_one_100_nm_grain_W_per_m_K": {"a": 3.6, "b": 3.6, "c": 1.9}, "frequency_below_which_heat_is_carried_in_100_nm_grains_cm-1": {"50%": 97, "90%": 335}, "percent_of_heat_by_the_lowest_three_branches_in_100_nm_grains": 47, "lattice_thermal_diffusivity_mm2_per_s": 1.5, "isochoric_heat_capacity_MJ_per_m3_K": 2.51, "heat_carriers": {"median_free_path_nm": 9.3, "median_speed_km_per_s": 2.8, "median_lifetime_ps": 4.1, "percent_of_heat_capacity_that_carries_half_the_heat": 1.9}, "frequency_below_which_heat_is_carried_cm-1": {"50%": 78, "90%": 285}, "percent_of_heat_by_frequency_cm-1": {"0 to 50": 28, "50 to 100": 32, "100 to 150": 17, "150 to 200": 8, "200 to 250": 4, "250 to 300": 2, "300 to 350": 2, "350 to 400": 2, "400 to 450": 2, "over 450": 3}, "percent_of_heat_by_branch": {"1": 13, "2": 19, "3": 25, "4": 4, "5": 3, "6": 6, "7 to 30": 30}, "modes_that_carry_the_most_heat": [{"branch": 3, "at": "q = (1/9, 0, 0)", "equivalent_wavevectors": 4, "frequency_cm-1": 41, "speed_km_per_s": 6.0, "lifetime_ps": 33, "percent_of_heat": 8.8}, {"branch": 3, "at": "q = (1/9, 0, 1/5)", "equivalent_wavevectors": 8, "frequency_cm-1": 55, "speed_km_per_s": 5.4, "lifetime_ps": 6.1, "percent_of_heat": 2.5}, {"branch": 3, "at": "q = (1/9, 1/9, 1/5)", "equivalent_wavevectors": 8, "frequency_cm-1": 65, "speed_km_per_s": 5.0, "lifetime_ps": 8.0, "percent_of_heat": 2.4}, {"branch": 2, "at": "q = (1/9, 1/9, 0)", "equivalent_wavevectors": 4, "frequency_cm-1": 35, "speed_km_per_s": 3.5, "lifetime_ps": 29, "percent_of_heat": 2.4}, {"branch": 3, "at": "q = (1/9, 1/9, 0)", "equivalent_wavevectors": 4, "frequency_cm-1": 53, "speed_km_per_s": 5.4, "lifetime_ps": 11, "percent_of_heat": 2.0}, {"branch": 3, "at": "q = (0, 0, 1/5)", "equivalent_wavevectors": 2, "frequency_cm-1": 33, "speed_km_per_s": 4.2, "lifetime_ps": 23, "percent_of_heat": 1.8}, {"branch": 2, "at": "q = (1/9, 0, 0)", "equivalent_wavevectors": 4, "frequency_cm-1": 21, "speed_km_per_s": 3.1, "lifetime_ps": 24, "percent_of_heat": 1.8}, {"branch": 2, "at": "q = (1/9, 1/9, 1/5)", "equivalent_wavevectors": 8, "frequency_cm-1": 42, "speed_km_per_s": 3.3, "lifetime_ps": 12, "percent_of_heat": 1.7}], "heat_capacity_weighted_anharmonic_linewidth_percent_of_frequency": 3.0, "cubic_forces_at_classical_thermal_displacements_percent_of_harmonic": 18, "four_phonon_percent_of_heat_carrying_phonons_scattering": 17, "tunnelling_percent_of_conductivity": 7}, "ground_state": {"method": "r²SCAN", "program": "dft", "energy_above_hull_meV_per_atom": 7, "magnetic_order": "antiferromagnetic"}, "notes_on_the_results": {"notes": ["The forces are those of the antiferromagnetic state that was calculated, at 0 K. Its spins then have less symmetry than the crystal, so the fit averages the force constants over their domains, and misses the harmonic forces by 1.1%. Heat that the spins carry is left out, and so is their scattering of phonons. That scattering would lower the lattice's part, above all where the spins are disordered. In our test at 300 K, MnF₂, MnO and MnTe, and NiO and Fe₂O₃ with a U, came out at 0.7 to 1.4 times their measured conductivities, but Cr₂O₃ at 3.4 times.", "The conductivity would be 25% higher without four-phonon scattering, and 3% lower in the relaxation-time approximation.", "Our own correction for the longest sound waves, which phono3py's mesh samples poorly, gives 10% of the conductivity.", "Tunnelling isn't calculated again for the mean values without four-phonon scattering, with one isotope of each element and in grains, but is held at 0.28 W/(m K).", "By the fitted force constants, the lowest optical mode at Γ is 39 cm⁻¹, moving the atoms mostly perpendicular to c, with 100% of its kinetic energy on O (100% on O2); and the lowest mode of the waves that double the cell, at q = (1/2, 0, 1/2), is 75 cm⁻¹, moving the atoms mostly along c, with 71% of its kinetic energy on Ba, 19% on Te and 10% on O. Under 40 cm⁻¹ the fit can be off by tens of cm⁻¹, and can hide a weak instability. But a separate calculation by frozen waves gave 51 cm⁻¹ for the lowest optical mode at Γ. So at least one of the two calculations is off there, and the conductivity may be too.", "A separate calculation of its harmonic spectrum, by frozen waves, found no imaginary mode at its own wavevectors.", "The remaining notes are on the crystal's structure and ground state.", "The crystal's relaxation began in space group I4/m with 10 atoms in the primitive cell, and ended within 0.03 Å of the higher symmetry of space group I4/mmm.", "The crystal lies 7 meV per atom above another structure of this formula, one from the Materials Project in space group P-1.", "Without a U, the gap in r²SCAN of a compound with moments on an open d shell can be several times too narrow."]}, "run_times": {"this_property": ["Drawing of randomly displaced supercells: 1 s on 4 vCPUs (AMD EPYC).", "r²SCAN single point, 48 runs (spin-polarised): from 24 s (60 atoms, 2×2×2 k-mesh) to 89 s (100 atoms, 12 k-points) on 16 vCPUs (AMD EPYC), summing to 38 min.", "PBEsol+U single point, 4 runs (20 atoms, spin-polarised): from 13 s (30 k-points, light settings) to 20 s (32 k-points) on 4 vCPUs (AMD EPYC), summing to 65 s.", "PBEsol+U single point (20 atoms, 240 k-points, spin-polarised): 22 s on 16 vCPUs (AMD EPYC).", "PBEsol+U search for the lowest filling of the orbitals, 2 runs (20 atoms, 8 k-points, spin-polarised, light settings): 7 to 11 s each on 4 vCPUs (AMD EPYC).", "PBEsol+U relaxation, 2 runs (20 atoms, spin-polarised): 17 s (150 k-points, 2 steps) and 28 s (72 k-points, 7 steps) on 16 vCPUs (AMD EPYC).", "PBEsol+U single point with band energies, 3 runs (20 atoms, 150 k-points, spin-polarised): from 14 s (bands at 45 k-points) to 34 s (bands at 169 k-points) on 16 vCPUs (AMD EPYC), summing to 64 s.", "PBEsol+U DFPT permittivity and Born charges with their ground state (20 atoms, 96 k-points, 384-point k-mesh for the field's response in a reduced basis, spin-polarised): 8.2 min on 16 vCPUs (AMD EPYC).", "phono3py and FourPhonon, phonon Boltzmann transport with three-phonon scattering and randomly sampled four-phonon processes, after a fit of force constants to given forces (10 atoms, 810 three-phonon q-points): 2.0 min on 16 vCPUs (Intel Xeon).", "Together these used 14 vCPU-hours."]}}